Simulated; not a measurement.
{"series": "A free film of ZrO2 with faces that come from the fluorite cube's {100}, 12 layers of cations thick, at its crystal's own lattice, bare", "what_changes": "the phase and its face", "about": "These values are gathered from the members' own records, and the series may have further members that aren't given here. A pair of members is compared in the methods that have both. The methods disagree on it if two put it in opposite orders, each by more than any stated margin, and it's otherwise too close to tell if one is within that margin. Signs are counted likewise. A percentage is null where the mean size is within the margin. Agreement between methods doesn't show that they're right.", "quantities": [{"quantity": "the mean surface energy of its two faces, in J/m²", "methods_and_checks": ["Single points, in VASP unless another code is named, on r²SCAN+rVV10 structures that the learned potential PET-MAD searched, at 0 K with static nuclei. One-shot HSE06 is HSE06's energy and levels on r²SCAN+rVV10's orbitals, without self-consistency. r²SCAN+rVV10's bare surface energies, as means over Wulff shapes, against 17 measured on oxides, nearly all by calorimetry on powders: 28% off on average (our mark is 25%), and 7 are too large in size; the changes between them are 79% off (mark 50%), and 37 of 49 go the right way. This missed our marks. The measurements disagree too: monoclinic ZrO2 has 3.45 J/m² by its heat of solution (Radha et al., 2009), and 1.93 by that of adsorbing water (Drazin and Castro, 2015). r²SCAN+rVV10's shifts of the outer atoms, against 18 from diffraction on TiO2, Al2O3, MgO and ZnO: 64% off on average (our mark is 40%), and 12 are too large in size; 16 of 18 have the right sign. This missed our marks. A search with twice the effort, from another seed, found a lower form, by over 0.02 J/m², in 0 of 40 bare films that keep their phase. The largest gain was 0.00 J/m², or 0% of their mean surface energy. The records give the forms so found, but a film with no such start may have missed as much."], "members": [{"member": "antipolar orthorhombic (Pbca), (100)", "note": "A triplet of the film was tried, and didn't converge.", "r²SCAN+rVV10": 2.118, "r²SCAN": 1.878, "PBEsol": 1.723, "LDA": 1.943, "one-shot HSE06": 1.752}, {"member": "monoclinic (P2₁/c), (001)", "r²SCAN+rVV10": 1.834, "r²SCAN": 1.585, "PBEsol": 1.55, "LDA": 1.841, "one-shot HSE06": 1.476}, {"member": "monoclinic (P2₁/c), (010)", "r²SCAN+rVV10": 1.624, "r²SCAN": 1.41, "PBEsol": 1.35, "LDA": 1.597, "one-shot HSE06": 1.32}, {"member": "monoclinic (P2₁/c), (100)", "r²SCAN+rVV10": 1.951, "r²SCAN": 1.73, "PBEsol": 1.596, "LDA": 1.817, "one-shot HSE06": 1.626}, {"member": "polar orthorhombic (Pca2₁), (001)", "note": "It has left its phase, as it was cut, and its middle fits the monoclinic (P2₁/c) crystal."}, {"member": "polar orthorhombic (Pca2₁), (010)", "note": "A film that we count as having left this phase is 0.13 J/m² lower in r²SCAN+rVV10. Any faces with which it leaves its phase are passed over, so its faces needn't be those that it has at other thicknesses.", "r²SCAN+rVV10": 2.094, "r²SCAN": 1.862, "PBEsol": 1.709, "LDA": 1.93, "one-shot HSE06": 1.749}, {"member": "polar orthorhombic (Pca2₁), (100)", "r²SCAN+rVV10": 1.774, "r²SCAN": 1.513, "PBEsol": 1.462, "LDA": 1.74, "one-shot HSE06": 1.38, "PBEsol in Quantum ESPRESSO": 1.478}, {"member": "tetragonal (P4₂/nmc), (001)", "r²SCAN+rVV10": 1.65, "r²SCAN": 1.381, "PBEsol": 1.359, "LDA": 1.678, "one-shot HSE06": 1.27}, {"member": "tetragonal (P4₂/nmc), (110)", "note": "A film that we count as having left this phase is 0.57 J/m² lower in r²SCAN+rVV10. Any faces with which it leaves its phase are passed over, so its faces needn't be those that it has at other thicknesses.", "r²SCAN+rVV10": 1.976, "r²SCAN": 1.696, "PBEsol": 1.669, "LDA": 2.037, "one-shot HSE06": 1.596}], "agreement": {"margin": 0.02, "all methods": {"on_each_member's_sign": {"agree": 8, "disagree": 0}, "on_each_pair's_order": {"agree": 22, "disagree": 5, "too_close_to_tell": 1}}, "r²SCAN against r²SCAN+rVV10": {"on_each_member's_sign": {"agree": 8, "disagree": 0}, "on_each_pair's_order": {"agree": 25, "disagree": 2, "too_close_to_tell": 1}, "mean_difference": -0.246, "mean_absolute_difference_as_percent_of_the_mean_size": 13.1, "mean_absolute_difference_in_changes_between_members_as_percent_of_their_mean_size": 12.5}, "PBEsol against r²SCAN+rVV10": {"on_each_member's_sign": {"agree": 8, "disagree": 0}, "on_each_pair's_order": {"agree": 26, "disagree": 0, "too_close_to_tell": 2}, "mean_difference": -0.325, "mean_absolute_difference_as_percent_of_the_mean_size": 17.3, "mean_absolute_difference_in_changes_between_members_as_percent_of_their_mean_size": 24.2}, "LDA against r²SCAN+rVV10": {"on_each_member's_sign": {"agree": 8, "disagree": 0}, "on_each_pair's_order": {"agree": 24, "disagree": 3, "too_close_to_tell": 1}, "mean_difference": -0.0548, "mean_absolute_difference_as_percent_of_the_mean_size": 4.2, "mean_absolute_difference_in_changes_between_members_as_percent_of_their_mean_size": 47.5}, "one-shot HSE06 against r²SCAN+rVV10": {"on_each_member's_sign": {"agree": 8, "disagree": 0}, "on_each_pair's_order": {"agree": 25, "disagree": 2, "too_close_to_tell": 1}, "mean_difference": -0.356, "mean_absolute_difference_as_percent_of_the_mean_size": 19.0, "mean_absolute_difference_in_changes_between_members_as_percent_of_their_mean_size": 15.9}}}, {"quantity": "the film's energy over the compound's usual crystal, in meV per cation", "methods_and_checks": ["Single points, in VASP unless another code is named, on r²SCAN+rVV10 structures that the learned potential PET-MAD searched, at 0 K with static nuclei. One-shot HSE06 is HSE06's energy and levels on r²SCAN+rVV10's orbitals, without self-consistency. r²SCAN+rVV10's bare surface energies, as means over Wulff shapes, against 17 measured on oxides, nearly all by calorimetry on powders: 28% off on average (our mark is 25%), and 7 are too large in size; the changes between them are 79% off (mark 50%), and 37 of 49 go the right way. This missed our marks. The measurements disagree too: monoclinic ZrO2 has 3.45 J/m² by its heat of solution (Radha et al., 2009), and 1.93 by that of adsorbing water (Drazin and Castro, 2015). r²SCAN+rVV10's shifts of the outer atoms, against 18 from diffraction on TiO2, Al2O3, MgO and ZnO: 64% off on average (our mark is 40%), and 12 are too large in size; 16 of 18 have the right sign. This missed our marks. A search with twice the effort, from another seed, found a lower form, by over 0.02 J/m², in 0 of 40 bare films that keep their phase. The largest gain was 0.00 J/m², or 0% of their mean surface energy. The records give the forms so found, but a film with no such start may have missed as much."], "members": [{"member": "antipolar orthorhombic (Pbca), (100)", "note": "A triplet of the film was tried, and didn't converge.", "r²SCAN+rVV10": 315.8, "r²SCAN": 301.1, "PBEsol": 280.9, "LDA": 296.9, "one-shot HSE06": 298.4}, {"member": "monoclinic (P2₁/c), (001)", "r²SCAN+rVV10": 256.2, "r²SCAN": 221.3, "PBEsol": 216.4, "LDA": 257.1, "one-shot HSE06": 206.2}, {"member": "monoclinic (P2₁/c), (010)", "r²SCAN+rVV10": 226.4, "r²SCAN": 196.5, "PBEsol": 188.2, "LDA": 222.6, "one-shot HSE06": 184.0}, {"member": "monoclinic (P2₁/c), (100)", "r²SCAN+rVV10": 281.0, "r²SCAN": 249.1, "PBEsol": 229.9, "LDA": 261.6, "one-shot HSE06": 234.1}, {"member": "polar orthorhombic (Pca2₁), (001)", "note": "It has left its phase, as it was cut, and its middle fits the monoclinic (P2₁/c) crystal.", "r²SCAN+rVV10": 301.3, "r²SCAN": 265.4, "PBEsol": 261.2, "LDA": 306.2, "one-shot HSE06": 250.6}, {"member": "polar orthorhombic (Pca2₁), (010)", "note": "A film that we count as having left this phase is 0.13 J/m² lower in r²SCAN+rVV10. Any faces with which it leaves its phase are passed over, so its faces needn't be those that it has at other thicknesses.", "r²SCAN+rVV10": 326.7, "r²SCAN": 309.6, "PBEsol": 290.7, "LDA": 309.3, "one-shot HSE06": 306.2}, {"member": "polar orthorhombic (Pca2₁), (100)", "r²SCAN+rVV10": 272.3, "r²SCAN": 252.5, "PBEsol": 248.0, "LDA": 273.0, "one-shot HSE06": 247.1}, {"member": "tetragonal (P4₂/nmc), (001)", "r²SCAN+rVV10": 282.7, "r²SCAN": 265.5, "PBEsol": 261.3, "LDA": 280.3, "one-shot HSE06": 267.3}, {"member": "tetragonal (P4₂/nmc), (110)", "note": "A film that we count as having left this phase is 0.57 J/m² lower in r²SCAN+rVV10. Any faces with which it leaves its phase are passed over, so its faces needn't be those that it has at other thicknesses.", "r²SCAN+rVV10": 332.8, "r²SCAN": 313.1, "PBEsol": 308.2, "LDA": 335.0, "one-shot HSE06": 316.3}], "agreement": {"margin": 3.0, "all methods": {"on_each_member's_sign": {"agree": 9, "disagree": 0}, "on_each_pair's_order": {"agree": 32, "disagree": 3, "too_close_to_tell": 1}}, "r²SCAN against r²SCAN+rVV10": {"on_each_member's_sign": {"agree": 9, "disagree": 0}, "on_each_pair's_order": {"agree": 33, "disagree": 1, "too_close_to_tell": 2}, "mean_difference": -24.6, "mean_absolute_difference_as_percent_of_the_mean_size": 8.5, "mean_absolute_difference_in_changes_between_members_as_percent_of_their_mean_size": 23.9}, "PBEsol against r²SCAN+rVV10": {"on_each_member's_sign": {"agree": 9, "disagree": 0}, "on_each_pair's_order": {"agree": 33, "disagree": 1, "too_close_to_tell": 2}, "mean_difference": -34.5, "mean_absolute_difference_as_percent_of_the_mean_size": 12.0, "mean_absolute_difference_in_changes_between_members_as_percent_of_their_mean_size": 26.9}, "LDA against r²SCAN+rVV10": {"on_each_member's_sign": {"agree": 9, "disagree": 0}, "on_each_pair's_order": {"agree": 33, "disagree": 2, "too_close_to_tell": 1}, "mean_difference": -5.91, "mean_absolute_difference_as_percent_of_the_mean_size": 2.7, "mean_absolute_difference_in_changes_between_members_as_percent_of_their_mean_size": 27.1}, "one-shot HSE06 against r²SCAN+rVV10": {"on_each_member's_sign": {"agree": 9, "disagree": 0}, "on_each_pair's_order": {"agree": 33, "disagree": 2, "too_close_to_tell": 1}, "mean_difference": -31.7, "mean_absolute_difference_as_percent_of_the_mean_size": 11.0, "mean_absolute_difference_in_changes_between_members_as_percent_of_their_mean_size": 43.3}}}, {"quantity": "the film's gap, in eV", "methods_and_checks": ["Single points, in VASP unless another code is named, on r²SCAN+rVV10 structures that the learned potential PET-MAD searched, at 0 K with static nuclei. One-shot HSE06 is HSE06's energy and levels on r²SCAN+rVV10's orbitals, without self-consistency. The crystals' ionisation energies in HSE06, one-shot or self-consistent, against 9 from photoemission on oxides and GaN: 7% off on average (our mark is 10%), and 3 are too large in size; the changes between them are 71% off (mark 50%), and 24 of 27 go the right way. This missed our marks. A search with twice the effort, from another seed, found a lower form, by over 0.02 J/m², in 0 of 40 bare films that keep their phase. The largest gain was 0.00 J/m², or 0% of their mean surface energy. The records give the forms so found, but a film with no such start may have missed as much. One-shot gaps are wider than self-consistent ones by 10% in TiO2, 32% in CeO2, and within 5% of them in our other compounds that had both."], "members": [{"member": "antipolar orthorhombic (Pbca), (100)", "note": "A triplet of the film was tried, and didn't converge.", "r²SCAN+rVV10": 4.04, "one-shot HSE06": 5.25}, {"member": "monoclinic (P2₁/c), (001)", "r²SCAN+rVV10": 3.9, "one-shot HSE06": 5.1}, {"member": "monoclinic (P2₁/c), (010)", "r²SCAN+rVV10": 3.91, "one-shot HSE06": 5.1}, {"member": "monoclinic (P2₁/c), (100)", "r²SCAN+rVV10": 3.91, "one-shot HSE06": 5.08}, {"member": "polar orthorhombic (Pca2₁), (001)", "note": "It has left its phase, as it was cut, and its middle fits the monoclinic (P2₁/c) crystal.", "r²SCAN+rVV10": 3.93, "one-shot HSE06": 5.14}, {"member": "polar orthorhombic (Pca2₁), (010)", "note": "A film that we count as having left this phase is 0.13 J/m² lower in r²SCAN+rVV10. Any faces with which it leaves its phase are passed over, so its faces needn't be those that it has at other thicknesses.", "r²SCAN+rVV10": 4.12, "one-shot HSE06": 5.27}, {"member": "polar orthorhombic (Pca2₁), (100)", "r²SCAN+rVV10": 4.01, "one-shot HSE06": 5.22}, {"member": "tetragonal (P4₂/nmc), (001)", "r²SCAN+rVV10": 3.91, "one-shot HSE06": 5.13}, {"member": "tetragonal (P4₂/nmc), (110)", "note": "A film that we count as having left this phase is 0.57 J/m² lower in r²SCAN+rVV10. Any faces with which it leaves its phase are passed over, so its faces needn't be those that it has at other thicknesses.", "r²SCAN+rVV10": 3.9, "one-shot HSE06": 5.11}], "agreement": {"margin": 0.05, "one-shot HSE06 against r²SCAN+rVV10": {"on_each_member's_sign": {"agree": 9, "disagree": 0}, "on_each_pair's_order": {"agree": 18, "disagree": 0, "too_close_to_tell": 18}, "mean_difference": 1.2, "mean_absolute_difference_as_percent_of_the_mean_size": 30.2, "mean_absolute_difference_in_changes_between_members_as_percent_of_their_mean_size": 29.6}}}, {"quantity": "the crystal's ionisation energy through the film's faces, as their mean, in eV", "methods_and_checks": ["Single points, in VASP unless another code is named, on r²SCAN+rVV10 structures that the learned potential PET-MAD searched, at 0 K with static nuclei. One-shot HSE06 is HSE06's energy and levels on r²SCAN+rVV10's orbitals, without self-consistency. The crystals' ionisation energies in HSE06, one-shot or self-consistent, against 9 from photoemission on oxides and GaN: 7% off on average (our mark is 10%), and 3 are too large in size; the changes between them are 71% off (mark 50%), and 24 of 27 go the right way. This missed our marks. A search with twice the effort, from another seed, found a lower form, by over 0.02 J/m², in 0 of 40 bare films that keep their phase. The largest gain was 0.00 J/m², or 0% of their mean surface energy. The records give the forms so found, but a film with no such start may have missed as much. One-shot gaps are wider than self-consistent ones by 10% in TiO2, 32% in CeO2, and within 5% of them in our other compounds that had both."], "members": [{"member": "antipolar orthorhombic (Pbca), (100)", "note": "A triplet of the film was tried, and didn't converge.", "r²SCAN+rVV10": 7.72, "one-shot HSE06": 8.47}, {"member": "monoclinic (P2₁/c), (001)", "r²SCAN+rVV10": 7.57, "one-shot HSE06": 8.3}, {"member": "monoclinic (P2₁/c), (010)", "r²SCAN+rVV10": 8.06, "one-shot HSE06": 8.79}, {"member": "monoclinic (P2₁/c), (100)", "r²SCAN+rVV10": 7.77, "one-shot HSE06": 8.5}, {"member": "polar orthorhombic (Pca2₁), (001)", "note": "It has left its phase, as it was cut, and its middle fits the monoclinic (P2₁/c) crystal."}, {"member": "polar orthorhombic (Pca2₁), (010)", "note": "A film that we count as having left this phase is 0.13 J/m² lower in r²SCAN+rVV10. Any faces with which it leaves its phase are passed over, so its faces needn't be those that it has at other thicknesses.", "r²SCAN+rVV10": 7.54, "one-shot HSE06": 8.29}, {"member": "polar orthorhombic (Pca2₁), (100)", "r²SCAN+rVV10": 7.79, "one-shot HSE06": 8.54}, {"member": "tetragonal (P4₂/nmc), (001)", "r²SCAN+rVV10": 8.17, "one-shot HSE06": 8.9}, {"member": "tetragonal (P4₂/nmc), (110)", "note": "A film that we count as having left this phase is 0.57 J/m² lower in r²SCAN+rVV10. Any faces with which it leaves its phase are passed over, so its faces needn't be those that it has at other thicknesses.", "r²SCAN+rVV10": 8.05, "one-shot HSE06": 8.77}], "agreement": {"margin": 0.05, "one-shot HSE06 against r²SCAN+rVV10": {"on_each_member's_sign": {"agree": 8, "disagree": 0}, "on_each_pair's_order": {"agree": 24, "disagree": 0, "too_close_to_tell": 4}, "mean_difference": 0.736, "mean_absolute_difference_as_percent_of_the_mean_size": 9.4, "mean_absolute_difference_in_changes_between_members_as_percent_of_their_mean_size": 4.7}}}, {"quantity": "the mean surface stress, in N/m", "methods_and_checks": ["Single points, in VASP unless another code is named, on r²SCAN+rVV10 structures that the learned potential PET-MAD searched, at 0 K with static nuclei. One-shot HSE06 is HSE06's energy and levels on r²SCAN+rVV10's orbitals, without self-consistency. It hasn't been checked against measurements. A search with twice the effort, from another seed, found a lower form, by over 0.02 J/m², in 0 of 40 bare films that keep their phase. The largest gain was 0.00 J/m², or 0% of their mean surface energy. The records give the forms so found, but a film with no such start may have missed as much."], "members": [{"member": "antipolar orthorhombic (Pbca), (100)", "note": "A triplet of the film was tried, and didn't converge.", "r²SCAN+rVV10": -0.95}, {"member": "monoclinic (P2₁/c), (001)", "r²SCAN+rVV10": 3.57}, {"member": "monoclinic (P2₁/c), (010)", "r²SCAN+rVV10": 2.7}, {"member": "monoclinic (P2₁/c), (100)", "r²SCAN+rVV10": 0.02}, {"member": "polar orthorhombic (Pca2₁), (001)", "note": "It has left its phase, as it was cut, and its middle fits the monoclinic (P2₁/c) crystal."}, {"member": "polar orthorhombic (Pca2₁), (010)", "note": "A film that we count as having left this phase is 0.13 J/m² lower in r²SCAN+rVV10. Any faces with which it leaves its phase are passed over, so its faces needn't be those that it has at other thicknesses.", "r²SCAN+rVV10": -0.44}, {"member": "polar orthorhombic (Pca2₁), (100)", "r²SCAN+rVV10": 0.82}, {"member": "tetragonal (P4₂/nmc), (001)", "r²SCAN+rVV10": 2.12}, {"member": "tetragonal (P4₂/nmc), (110)", "note": "A film that we count as having left this phase is 0.57 J/m² lower in r²SCAN+rVV10. Any faces with which it leaves its phase are passed over, so its faces needn't be those that it has at other thicknesses.", "r²SCAN+rVV10": 6.79}]}, {"quantity": "the polar shift in the film's middle, as a percentage of the crystal's", "methods_and_checks": ["Single points, in VASP unless another code is named, on r²SCAN+rVV10 structures that the learned potential PET-MAD searched, at 0 K with static nuclei. One-shot HSE06 is HSE06's energy and levels on r²SCAN+rVV10's orbitals, without self-consistency. It hasn't been checked against measurements. A search with twice the effort, from another seed, found a lower form, by over 0.02 J/m², in 0 of 40 bare films that keep their phase. The largest gain was 0.00 J/m², or 0% of their mean surface energy. The records give the forms so found, but a film with no such start may have missed as much."], "members": [{"member": "polar orthorhombic (Pca2₁), (001)", "note": "It has left its phase, as it was cut, and its middle fits the monoclinic (P2₁/c) crystal."}, {"member": "polar orthorhombic (Pca2₁), (010)", "note": "A film that we count as having left this phase is 0.13 J/m² lower in r²SCAN+rVV10. Any faces with which it leaves its phase are passed over, so its faces needn't be those that it has at other thicknesses.", "r²SCAN+rVV10": 100.0}, {"member": "polar orthorhombic (Pca2₁), (100)", "r²SCAN+rVV10": 98.0}]}]}